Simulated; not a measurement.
{"material": "amorphous Co₈₃B₁₂Cr₅", "nominal_atomic_percent": {"B": 12.0, "Co": 83.0, "Cr": 5.0}, "how_its_cells_were_made": "The learned potential PET-OMat-S 1.0 cooled 4 melts of about 100 atoms (starting temperature 2600 to 2700 K) at 73 to 75 K/ps, with its pressure corrected to DFT's, to 45% of their starting temperature, and then to 300 K in a few ps. VASP, in r²SCAN at one k-point, with collinear spin from a ferromagnetic start, then relaxed each glass's atoms and volume at 0 K. So fast a quench leaves more disorder than a real glass has, and the composition may really crystallise or unmix.", "cell": "Number 4 of 4. One cell's values scatter about the glass's.", "atoms_in_the_cell": {"B": 12, "Co": 84, "Cr": 5}, "structure": {"method": "A learned potential's quench, relaxed in r²SCAN by VASP.", "cubic_cell_side_angstrom": 10.151, "positions_angstrom": {"B": [[10.0, 2.05, 8.74], [1.28, 8.84, 6.24], [1.66, 10.12, 3.06], [7.47, 2.29, 7.02], [2.46, 5.79, 5.2], [9.63, 2.93, 0.09], [4.42, 3.08, 5.82], [2.15, 4.22, 0.51], [7.54, 7.05, 2.98], [2.03, 0.15, 7.02], [1.03, 5.96, 7.89], [8.18, 9.58, 1.13]], "Co": [[2.54, 7.74, 4.9], [6.26, 2.97, 4.94], [6.32, 8.95, 1.94], [9.38, 8.43, 7.01], [2.33, 1.84, 3.09], [2.39, 5.91, 9.42], [5.73, 7.06, 10.03], [7.06, 8.91, 6.99], [7.82, 7.23, 0.97], [9.22, 4.96, 5.12], [0.65, 6.81, 6.04], [1.93, 8.2, 2.68], [6.51, 1.04, 0.83], [3.72, 7.68, 1.25], [4.7, 6.86, 5.09], [0.52, 0.08, 8.73], [4.53, 5.38, 8.63], [8.34, 9.76, 5.19], [8.54, 0.67, 7.69], [3.21, 3.9, 7.13], [2.26, 4.1, 2.49], [1.76, 6.17, 1.41], [1.51, 2.11, 0.25], [6.66, 4.9, 1.71], [3.0, 3.98, 4.67], [9.98, 7.38, 2.02], [7.94, 7.25, 8.63], [8.44, 5.06, 0.03], [6.34, 0.37, 3.89], [4.3, 1.48, 9.67], [4.63, 0.66, 2.18], [5.13, 9.6, 8.09], [5.58, 3.08, 7.64], [0.19, 4.36, 1.32], [4.32, 1.65, 4.39], [8.87, 0.98, 0.01], [6.87, 5.45, 4.28], [1.18, 4.5, 6.28], [8.16, 3.41, 3.44], [2.6, 0.12, 1.24], [0.37, 8.79, 4.38], [4.13, 5.18, 1.0], [1.89, 2.16, 5.57], [6.32, 0.88, 6.24], [8.88, 7.17, 4.56], [3.39, 3.49, 9.33], [10.11, 2.18, 2.07], [2.47, 10.14, 4.92], [5.24, 4.98, 6.2], [3.89, 2.77, 1.5], [4.79, 9.42, 0.24], [6.49, 1.24, 8.73], [4.9, 9.35, 5.53], [4.21, 8.83, 3.36], [3.27, 6.17, 3.27], [5.43, 7.26, 7.41], [4.86, 4.36, 3.38], [7.44, 6.61, 6.33], [7.93, 2.98, 1.14], [7.55, 4.17, 6.44], [8.46, 8.91, 3.0], [3.7, 7.75, 9.02], [3.28, 8.7, 6.92], [5.82, 3.43, 10.13], [6.6, 8.12, 4.47], [8.17, 1.06, 2.6], [2.82, 9.99, 8.95], [6.04, 2.56, 2.57], [2.97, 6.34, 7.04], [8.81, 5.47, 2.65], [9.23, 5.44, 7.57], [1.34, 7.94, 8.15], [0.01, 6.49, 9.76], [9.7, 2.91, 6.81], [8.17, 3.13, 8.74], [1.58, 8.35, 0.26], [9.41, 8.68, 9.8], [8.41, 1.91, 5.18], [0.21, 0.5, 6.27], [0.14, 0.97, 4.0], [7.08, 9.22, 9.59], [0.15, 9.86, 1.69], [0.45, 3.43, 4.05], [0.88, 5.9, 3.75]], "Cr": [[3.95, 1.23, 6.91], [6.79, 5.2, 8.45], [5.5, 6.77, 2.58], [1.8, 2.04, 7.94], [0.73, 4.09, 8.92]]}}, "density": {"method": "The volume that VASP's r²SCAN gave after the learned potential's quench.", "known_error": "Against 31 measured amorphous metals it was 3% high on average, and its root-mean-square error in a change was 9%.", "g_per_cm3": 8.48}}